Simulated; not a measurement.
{"formula": "MgSe", "space_group": "F-43m", "property": "dielectric response", "method": {"name": "r²SCAN perturbation theory for the field, and r²SCAN+rVV10 finite displacements for the vibrations, at 0 K", "program": "dft", "known_error": "In our tests against measurements, in r²SCAN, electronic permittivities of main-group and closed-shell compounds were typically 4% too high (65 crystals), and static ones under 20 were 4% off (85, mostly measured at room temperature)."}, "notes": ["The indices and the reflectance, at normal incidence, hold well below the gap and above the vibrations, and the polarisability is by Clausius and Mossotti's relation.", "The listed frequencies are harmonic, at Γ and transverse, with each degenerate set given once. Stability away from Γ wasn't calculated.", "The static permittivity is for a cell that keeps its shape, so it leaves out any part from a piezoelectric strain.", "The remaining notes are on the crystal's structure and ground state.", "The gap in r²SCAN+rVV10 is typically 20 to 30% too narrow, by our tests."], "values": {"static_permittivity": 6.61, "electronic_permittivity": 4.24, "ionic_permittivity": 2.37, "refractive_index": 2.06, "principal_refractive_indices": [2.059, 2.059, 2.059], "birefringence": 0.0, "reflectance_below_the_gap": 0.12, "electronic_polarisability_Å3_per_formula_unit": 6.46, "static_permittivity_tensor": [[6.61, 0, 0], [0, 6.61, 0], [0, 0, 6.61]], "electronic_permittivity_tensor": [[4.24, 0, 0], [0, 4.24, 0], [0, 0, 4.24]], "born_charges_e": [{"site": "Mg", "mean": 1.89}, {"site": "Se", "mean": -1.89}], "infrared_active_frequencies_cm-1": [277], "permittivity_that_each_adds": [2.37], "other_optical_frequencies_cm-1": [], "highest_polar_longitudinal_frequency_cm-1": 345}, "measured": ["Measured on MgSe (rock-salt, Fm-3m): electronic permittivity 5.95.", "Measured on MgSe (phase not stated): refractive index 2.44 (at 589 nm).", "Measured on MgSe (phase not stated): refractive index 2.48 (at 589 nm)."], "structure": {"cell": {"a": 5.929}, "sites": [["Mg", "4a", 0, 0, 0], ["Se", "4c", 0.25, 0.25, 0.25]], "relaxed_in": "r²SCAN+rVV10", "starting_structure": "a calculated one from the Open Quantum Materials Database"}, "ground_state": {"method": "r²SCAN+rVV10", "program": "dft", "energy_above_hull_meV_per_atom": 24, "magnetic_order": "none"}, "notes_on_the_results": {"notes": ["The ions' part of the static permittivity comes from the vibration at 277 cm⁻¹, whose kinetic energy is 76% Mg and 24% Se.", "The remaining notes are on the crystal's structure and ground state.", "The crystal lies 24 meV per atom above another structure of this formula, a measured one (COD 9008673) in space group Fm-3m."]}, "run_times": {"this_property": ["r²SCAN+rVV10 finite-difference Γ-point phonons with their ground state (2 atoms, 6×6×6 k-mesh): 11 s on 4 vCPUs (AMD EPYC).", "r²SCAN DFPT permittivity and Born charges with their ground state (2 atoms, 6×6×6 k-mesh, 6×6×6 k-mesh for the field's response in a reduced basis): 12 s on 4 vCPUs (AMD EPYC).", "Together these used 92 vCPU-seconds."]}}